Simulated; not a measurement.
{"material": "amorphous Sb₂₁Ga₁₁Se₆₈", "family": "chalcogenide glasses", "design": {"Ge": 0, "As": 0, "Sb": 21, "Si": 0, "Ga": 11, "chalcogens": {"Se": 100}}, "nominal_atomic_percent": {"Sb": 21, "Ga": 11, "Se": 68.0}, "method": "One small cell of this glass, which a learned potential quenched from the melt. r²SCAN-D3 in the DFT code relaxed the atoms without spin, in a cell whose volume the potential had set, and HSE06 was run on the result. A gap lies between a cell's highest filled and lowest empty levels at Γ. The gap without tail states leaves about four orbitals per hundred atoms out of each band. The formation energy is from the elements' crystals, with no correction. The quench is many orders of magnitude faster than any real melt's, and the glass has no hydrogen or pores, so a deposited film may be denser or lighter. This composition may crystallise or unmix when it is really melted. In tests r²SCAN-D3 lowered the potential's resting cells by 20 to 75 meV/atom, so the potential's structures are approximate. No glass with Sb and without Ge was compared with measurements. In such selenides this potential has given Sb four Se at 2.72 Å, where measured Ge–Ga–Sb–Se glasses have three at 2.58 Å, so this network may be its artefact.", "check_against_measurements": "None of these values has been checked against measurements.", "atoms_in_the_cell": {"Ga": 9, "Sb": 17, "Se": 55}, "shows_crystalline_order": false, "formation_energy_ev_per_atom": -0.241, "relaxation": {"converged": true, "steps": 36, "energy_change_ev": -4.786, "largest_force_left_ev_per_angstrom": 0.041}, "structure_from_the_learned_potential": {"cubic_cell_side_angstrom": 13.299, "positions_angstrom": {"Ga": [[3.285, 11.021, 4.396], [6.664, 12.571, 5.876], [10.361, 12.92, 1.384], [1.365, 10.293, 7.627], [3.037, 9.944, 0.953], [12.991, 0.118, 7.203], [0.127, 1.283, 0.252], [0.497, 7.62, 2.453], [4.51, 11.818, 8.017]], "Sb": [[4.288, 9.509, 10.824], [12.196, 12.182, 4.219], [0.312, 7.941, 10.827], [5.802, 5.656, 2.067], [6.816, 0.508, 9.882], [0.897, 4.085, 11.459], [4.247, 2.263, 0.99], [9.43, 7.353, 9.394], [5.48, 12.291, 13.165], [2.428, 4.436, 3.689], [7.127, 10.354, 2.778], [5.884, 5.937, 10.04], [7.587, 7.722, 5.7], [10.744, 3.475, 0.683], [10.902, 7.833, 0.613], [10.289, 5.225, 6.504], [2.226, 5.323, 7.87]], "Se": [[7.047, 6.596, 12.664], [9.395, 1.26, 9.394], [0.109, 6.759, 4.696], [8.922, 4.882, 8.926], [2.098, 10.355, 12.029], [13.128, 8.603, 8.363], [2.66, 11.9, 2.251], [8.31, 11.067, 4.948], [12.401, 2.202, 11.504], [12.517, 5.64, 10.162], [4.178, 12.88, 5.796], [7.081, 3.379, 2.042], [12.64, 12.388, 0.765], [12.922, 6.171, 0.673], [11.473, 5.537, 4.041], [3.661, 7.009, 10.999], [12.282, 9.402, 2.212], [2.787, 7.833, 1.983], [3.667, 4.785, 0.716], [0.592, 0.626, 5.029], [7.467, 1.532, 5.858], [9.168, 5.84, 12.248], [9.987, 8.106, 6.757], [1.187, 12.4, 8.735], [4.88, 3.457, 10.78], [6.432, 12.939, 2.173], [6.251, 2.256, 7.7], [9.223, 10.763, 1.021], [7.006, 8.313, 9.228], [7.557, 11.972, 11.722], [4.987, 9.383, 4.274], [6.943, 11.555, 8.076], [3.684, 9.538, 8.043], [1.844, 3.501, 6.062], [11.223, 11.88, 6.639], [5.442, 9.663, 0.293], [8.213, 7.825, 3.187], [12.189, 2.294, 7.988], [10.717, 2.598, 6.214], [3.106, 1.931, 3.26], [10.221, 0.454, 3.618], [9.356, 1.366, 0.072], [4.152, 13.17, 9.919], [6.808, 2.55, 11.697], [1.218, 10.07, 5.224], [9.253, 4.167, 2.772], [7.87, 5.134, 5.573], [2.394, 1.311, 12.67], [11.491, 9.166, 11.746], [10.131, 10.931, 9.135], [2.07, 3.164, 9.324], [12.812, 2.668, 2.082], [10.663, 12.809, 10.308], [4.76, 5.269, 4.463], [4.792, 5.601, 7.598]]}}, "structure_relaxed_by_dft": {"cubic_cell_side_angstrom": 13.299, "positions_angstrom": {"Ga": [[3.425, 11.025, 4.543], [6.853, 12.7, 5.704], [10.244, 12.755, 1.279], [1.365, 10.299, 7.883], [2.733, 9.989, 0.835], [13.025, 13.147, 7.051], [0.122, 1.225, 0.578], [0.025, 7.838, 2.394], [4.656, 11.763, 7.922]], "Sb": [[4.29, 9.64, 10.864], [0.012, 11.688, 3.609], [0.242, 7.896, 10.946], [5.408, 6.155, 2.051], [6.963, 0.457, 9.441], [0.875, 4.263, 11.673], [4.115, 2.239, 1.255], [9.369, 7.737, 9.108], [5.366, 12.313, 13.042], [2.316, 4.672, 3.867], [6.774, 10.36, 2.713], [5.897, 6.048, 10.027], [7.528, 7.501, 5.591], [10.778, 3.32, 0.642], [10.549, 7.908, 0.406], [10.948, 5.103, 6.396], [2.248, 5.323, 8.229]], "Se": [[7.891, 6.454, 12.082], [10.023, 1.178, 9.187], [0.123, 7.17, 4.727], [8.698, 5.025, 8.935], [2.047, 10.553, 11.877], [0.001, 8.421, 8.401], [2.461, 11.888, 2.445], [8.577, 11.341, 4.562], [12.313, 2.403, 11.922], [12.524, 5.594, 10.166], [4.367, 12.904, 5.785], [6.99, 3.967, 2.069], [12.585, 12.303, 0.791], [12.555, 6.272, 0.679], [12.007, 5.379, 4.104], [3.794, 7.065, 11.166], [11.427, 9.311, 2.401], [2.337, 7.977, 1.924], [3.559, 4.738, 0.801], [0.606, 0.527, 4.927], [7.756, 1.558, 5.74], [8.965, 4.596, 11.251], [9.872, 8.15, 6.561], [1.195, 12.478, 8.765], [5.282, 3.346, 10.71], [5.878, 13.184, 2.087], [6.448, 2.225, 7.565], [8.981, 10.802, 0.499], [6.871, 8.333, 8.979], [7.713, 11.747, 12.041], [5.097, 9.377, 4.441], [7.149, 11.603, 7.903], [3.705, 9.557, 8.164], [1.67, 3.756, 6.261], [11.005, 11.86, 6.842], [5.14, 9.711, 0.445], [8.004, 7.925, 3.061], [12.118, 2.097, 8.003], [11.102, 2.52, 5.967], [3.292, 2.225, 3.658], [9.945, 13.078, 3.69], [9.252, 1.311, 0.171], [4.436, 13.185, 9.813], [6.098, 2.236, 12.535], [1.43, 10.006, 5.437], [8.934, 4.691, 3.069], [8.366, 4.892, 5.452], [2.34, 1.256, 12.968], [11.453, 9.276, 11.695], [10.995, 10.869, 8.948], [2.055, 3.14, 9.664], [12.5, 2.515, 2.365], [10.756, 12.781, 10.481], [4.604, 5.777, 4.495], [4.843, 5.232, 7.79]]}}, "run_times": ["a learned potential's quench at 0.5 K/ps in LAMMPS, 4 melts to a run, 4 runs (400 atoms): 4,272 to 5,873 s each on 4 vCPUs (AMD EPYC, Intel Xeon).", "a learned potential's quench of 6 small cells in LAMMPS (81 atoms): 280 s on 4 vCPUs (Intel Xeon).", "r²SCAN-D3 relaxation, 6 runs (81 atoms): 205 to 975 s each on 16 vCPUs (AMD EPYC, Intel Xeon).", "r²SCAN-D3 single point, 6 runs (81 atoms): 8 to 24 s each on 16 vCPUs (AMD EPYC, Intel Xeon).", "HSE06 single point, 6 runs (81 atoms): 29 to 48 s each on 16 vCPUs (AMD EPYC, Intel Xeon)."]}